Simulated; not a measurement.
{"formula": "PdF2", "space_group": "P3_121", "property": "Bader charges", "method": {"name": "r²SCAN, with Bader's analysis of the density", "program": "our DFT code", "known_error": "In our tests on over 100 crystals, our DFT code's and VASP's mean charges of an element differed by 0.01 e in the median, and by about 0.3 e at most, in perchlorates, where our DFT code's match a calculation with all the electrons."}, "notes": ["A Bader charge is not an oxidation state: in a salt it's usually smaller, and in an alloy it also counts how the atoms share the space.", "Our own script averages the atoms' charges, and gives any maximum of the density on a bond between two like atoms of a non-metal or metalloid to those atoms."], "caution": "The crystal's structure or ground state is in some doubt; see the notes after the results.", "values": {"mean_charges_e": {"Pd": 1.17, "F": -0.59}, "mean_basin_volumes_Å3": {"Pd": 19.7, "F": 12.8}}, "structure": {"cell": {"a": 4.474, "c": 7.897}, "sites": [["Pd", "3a", 0.4397, 0, "1/3"], ["F", "6c", 0.2045, 0.5332, 0.4368]], "relaxed_in": "r²SCAN", "starting_structure": "a calculated one from the Open Quantum Materials Database"}, "ground_state": {"method": "r²SCAN", "program": "our DFT code", "energy_above_hull_meV_per_atom": 83, "magnetic_order": "none"}, "notes_on_the_results": {"notes": ["The remaining notes are on the crystal's structure and ground state.", "The crystal lies 83 meV per atom above another structure of this formula, a measured one (COD 1008246) in space group Pa-3.", "Another structure of this formula, a measured one (COD 2310524) in space group P4_2/mnm, lies 81 meV per atom below the crystal.", "In our tests on compounds of Rh, Ir, Pd, Pt or Au with oxygen or a halogen, so narrow a gap in r²SCAN was typically 45 to 65% narrower than HSE06's, which may itself be too wide."]}, "run_times": {"this_property": ["Our DFT code, r²SCAN single point with Bader charges (9 atoms, 375 k-points): 11 s on 4 vCPUs (AMD EPYC)."]}}